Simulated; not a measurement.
{"formula": "OsSbSe", "space_group": "P2_1/c", "property": "point defect", "of": {"defect": "O on Se's site"}, "method": {"name": "HSE06 supercell at one k-point, with the atoms held where r²SCAN left them after a search in PBEsol, and corrected for its size", "program": "VASP 6.6.1, with our DFT code for the band gap and the permittivities, and pydefect 0.10.1 for the correction"}, "notes": ["Charges from +4 to −2 were calculated, in a supercell of 48 atoms whose images lie 9.5 Å apart. There, at one mean-value k-point, away from Γ, VASP relaxed 22 defect structures with PBEsol, and then, with r²SCAN, the best at each charge that the defect held. A relaxation stops, often at its first step in the second functional, once it is predicted to gain under 4 meV more in the first or 8 meV in the second, and that gain is counted. One that runs out of steps may have up to 50 meV left. The size correction (after Kumagai and Oba) uses a static permittivity of 24 to 26 by axis.", "Each charge's spin was chosen at a k-point that splits degenerate levels, and in PBEsol unless another came close there, so a higher one may be the true one. An electron that might trap itself beside it wasn't sought. Only the nearest neighbours are listed, so longer bonds may be left out.", "The remaining notes are on the crystal's structure and ground state.", "The gap in r²SCAN is typically 20 to 30% too narrow, by our tests.", "With spin–orbit coupling a gap in r²SCAN is usually too narrow, so it needn't be nearer the real one than the gap without."], "caution": "Some of these results are doubtful; see the notes after them.", "values": {"host_band_gap_eV": 1.79, "stable_charges": [2, 1, 0, -2], "transition_levels": [{"charges": "+2/+1", "above_valence_band_eV": 0.08, "below_conduction_band_eV": 1.71}, {"charges": "+1/0", "above_valence_band_eV": 0.3, "below_conduction_band_eV": 1.49}, {"charges": "0/-2", "above_valence_band_eV": 1.29, "below_conduction_band_eV": 0.5}]}, "structure": {"cell": {"a": 6.414, "b": 6.338, "c": 6.454, "beta": 112.8}, "sites": [["Os", "4e", 0.2131, 0.0053, 0.2001], ["Sb", "4e", 0.3553, 0.635, 0.121], ["Se", "4e", 0.1502, 0.1331, 0.8175]], "relaxed_in": "r²SCAN", "starting_structure": "a calculated one from the Materials Project"}, "ground_state": {"method": "r²SCAN", "program": "our DFT code", "energy_above_hull_meV_per_atom": 0, "magnetic_order": "none"}, "notes_on_the_results": {"notes": ["VASP then ran HSE06 on six of the defect's structures and on the perfect cell, with the atoms held. Those are the states that were stable in r²SCAN or might become so, and the hybrid hasn't tested any other charge. The valence-band top is the perfect cell's highest level, moved by r²SCAN's step from its k-point to the true top, and the gap of 1.8 eV is HSE06's by our DFT code. These values leave out spin–orbit coupling, which narrows the ground state's gap by 0.12 eV.", "As the Fermi level rises through the gap, the defect's charge goes from +2 to +1, then 0, then −2. (+2/+1) lies 0.08 eV above the valence-band top and 1.71 eV below the conduction-band bottom. (+1/0) lies 0.30 eV above the valence-band top and 1.49 eV below the conduction-band bottom. (0/−2) lies 1.29 eV above the valence-band top and 0.50 eV below the conduction-band bottom. It takes more than one electron at once (negative U), and there the charge −1 lies 0.14 eV higher.", "Counting from the valence-band top, the study from r²SCAN's energies, in the same gap, has (0/−2) at 1.38 eV.", "At a charge of 0, it has 2 Os at 2.11 to 2.18 Å and 1 Sb at 2.63 Å, where Se had 3 Os at 2.45 to 2.50 Å and 1 Sb at 2.74 Å (of which 1 Os is now 2.88 Å away), and lies 0.3 Å off the site. At a charge of +1, with one unpaired electron and 70% of the atoms' spin on two Os, it has 2 Os at 2.10 to 2.16 Å and 1 Sb at 2.60 Å, where Se had 3 Os at 2.45 to 2.50 Å and 1 Sb at 2.74 Å (of which 1 Os is now 2.87 Å away), and lies 0.3 Å off the site. At a charge of −2, it has 1 Sb at 2.07 Å and 1 Os at 2.29 Å, where Se had 3 Os at 2.45 to 2.50 Å and 1 Sb at 2.74 Å (of which 2 Os are now 2.86 to 3.09 Å away), and lies 0.5 Å off the site. At a charge of +2, with two unpaired electrons and 62% of the atoms' spin on two Os, it has 2 Os at 2.10 Å and 1 Sb at 2.63 Å, where Se had 3 Os at 2.45 to 2.50 Å and 1 Sb at 2.74 Å (of which 1 Os is now 2.91 Å away), and lies 0.4 Å off the site.", "At a charge of +2, HSE06 leaves a force of 1.1 eV/Å, net of any in the perfect cell, on an atom, so that state might gain up to some tenths of an eV by relaxing.", "That near the valence-band top, and at so high a charge, (+2/+1) may not lie in the gap at all, given the error of the correction for the cell's size.", "The charge +1 is stable by only 0.11 eV, which is within this method's error, so it may not be stable at all."], "on_the_method": {"known_error": "This sort of defect wasn't checked systematically, but donors' levels deeper than 0.1 eV were 0.3 eV from measured ones on average, and anion vacancies' 0.5 eV."}}, "run_times": {"this_property": ["Our DFT code, r²SCAN single point (12 atoms, 40 k-points): 10 s on 4 vCPUs (Intel Xeon).", "Our DFT code, HSE06 single point with band energies (12 atoms, 72 k-points, bands at 7 k-points): 4.8 min on 16 vCPUs (Intel Xeon).", "Our DFT code, r²SCAN single point with band energies (12 atoms, 80 k-points, bands at 4 k-points): 17 s on 4 vCPUs (Intel Xeon).", "Our DFT code, r²SCAN DFPT Γ-point phonons, permittivity and Born charges with their ground state (12 atoms, 96 k-points, further k-points of its own for the field's response): 1.8 min on 16 vCPUs (Intel Xeon).", "pydefect, finite-size charge corrections, 31 runs: 2 to 3 s each on 4 vCPUs (AMD EPYC), summing to 72 s.", "Its runs, timed or not, include those on the perfect crystal, and the semilocal search for the defect's structures."]}}